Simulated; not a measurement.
{"formula": "Ca2Ni3Ge", "space_group": "P6_3/mmc", "property": "orbital make-up of the electronic states", "method": {"name": "r²SCAN, with Löwdin's projections of the states", "program": "our DFT code", "known_error": "In our tests on 61 crystals, our DFT code and VASP agreed within 0.05 eV on a centre and 1 point on a share nine times in ten, but another choice of orbitals often changes a share by 10 to 60% of itself, and typically moves a centre by 0.1 eV, or by 0.3 for an early metal's d and 0.7 for a metal's p."}, "notes": ["Our DFT code projects the states on free atoms' orbitals, made orthogonal by Löwdin's method, and our own script averages over energy, so counts and shares are approximate.", "A shell's centre is the mean energy of the middle 80% of its filled states, over all its element's atoms, and its marks are the means around their 10% and 90% points. Its count includes its share of the bonds, so a formally empty shell has one too.", "Energies are from the Fermi level, and states are counted down to −12 eV, or −17 for Ge 4s and Ge 4p. A shell may have gaps between its marks, so its centre is a mean and needn't be a level. Weight in a distant band can pull a mark far out, and the centre too.", "Densities of states are of both spins, and are converged to about 5%, except beside narrow peaks and in dips. Those at the Fermi level are averaged over about 0.1 eV, so beside a steep edge they take in its tail.", "The rest of the states lies in shells that aren't named, such as most elements' outer s, or in no orbital, as between the atoms. Most metals' empty p shells aren't projected on, so their neighbours' counts and shares take in part of that weight.", "The empty d shell of Ca is projected on for the shares, and not for the counts.", "The d shell of Ca is wide enough to take in part of the neighbours' states, so its weight at the Fermi level can be too high."], "values": {"filled_shells": {"Ni 3d": {"electrons_per_atom": 9.0, "centre_eV": -1.58, "lower_mark_eV": -2.7, "upper_mark_eV": -0.7}, "Ge 4s": {"electrons_per_atom": 1.6, "centre_eV": -8.92, "lower_mark_eV": -9.9, "upper_mark_eV": -3.3}, "Ge 4p": {"electrons_per_atom": 3.6, "centre_eV": -3.13, "lower_mark_eV": -5.2, "upper_mark_eV": -0.5}}, "states_at_the_fermi_level_per_eV_per_atom": 0.67, "mean_states_per_eV_per_atom_in_ranges_from_the_fermi_level": {"−1.5 to 0 eV": 1.58, "−0.3 to 0 eV": 0.8, "0 to 0.3 eV": 0.55, "0 to 1.5 eV": 0.46}, "shares_at_the_fermi_level_percent": {"Ni 3d": 50, "Ca 3d": 17, "Ge 4p": 15, "Ge 4s": 1, "the rest": 18}, "states_at_the_fermi_level_per_eV_per_atom_of_its_element": {"Ca 3d": 0.34, "Ni 3d": 0.67, "Ge 4s": 0.053, "Ge 4p": 0.59}}, "structure": {"cell": {"a": 5.214, "c": 8.118}, "sites": [["Ca", "4f", "1/3", "2/3", 0.0634], ["Ni", "6h", 0.8333, 0.6666, 0.25], ["Ge", "2a", 0, 0, 0]], "relaxed_in": "r²SCAN", "starting_structure": "a calculated one from the Alexandria database"}, "ground_state": {"method": "r²SCAN", "program": "our DFT code", "energy_above_hull_meV_per_atom": 74, "magnetic_order": "none"}, "notes_on_the_results": {"notes": ["Within 1.5 eV of the Fermi level the density of states, per eV and atom and averaged over about 0.1 eV, is highest (2.84) at −0.95 eV. It stays above half of that from −2.33 to −0.68 eV, which reaches beyond those 1.5 eV. Within 1.5 eV of the Fermi level it is lowest (0.22) at +0.60 eV.", "The remaining notes are on the crystal's structure and ground state.", "Another structure of this formula, one built by analogy with a form of Ca₂Pd₃Ge, in space group R-3m, lies 10 meV per atom below the crystal."]}, "run_times": {"this_property": ["Our DFT code, r²SCAN single point with density of states, 2 runs (12 atoms, 320 k-points, 1,800-point k-mesh for the density of states): 15 to 42 s each on 16 vCPUs.", "Of these, the runs added for the analysis of the shells (methods run: r²SCAN) used 4.0 vCPU-minutes.", "Of these, the runs added for the analysis of the Fermi level (methods run: r²SCAN) used 11 vCPU-minutes.", "A calculation may also rest on runs that weren't added for it."]}}